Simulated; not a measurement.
{"formula": "Ni3Cu", "space_group": "P6_3/mmc", "property": "Bader charges", "method": {"name": "r²SCAN, with Bader's analysis of the density", "program": "our DFT code", "known_error": "In our tests on over 100 crystals, our DFT code's and VASP's mean charges of an element differed by 0.01 e in the median, and by about 0.3 e at most, in perchlorates, where our DFT code's match a calculation with all the electrons."}, "notes": ["A Bader charge is not an oxidation state: in a salt it's usually smaller, and in an alloy it also counts how the atoms share the space.", "Our own script averages the atoms' charges, and gives any maximum of the density on a bond between two like atoms of a non-metal or metalloid to those atoms.", "Electrons between the atoms, as in an electride, count as an atom's unless the density has a maximum there.", "The remaining notes are on the crystal's structure and ground state.", "r²SCAN can give a metal moments that are too large, or that the real one lacks, and can choose the wrong order."], "caution": "The crystal's structure or ground state is in some doubt; see the notes after the results.", "values": {"mean_charges_e": {"Ni": -0.01, "Cu": 0.03}, "mean_basin_volumes_Å3": {"Ni": 10.8, "Cu": 10.6}}, "structure": {"cell": {"a": 4.935, "c": 4.069}, "sites": [["Ni", "6h", 0.8346, 0.6692, 0.25], ["Cu", "2c", "1/3", "2/3", 0.25]], "relaxed_in": "r²SCAN", "starting_structure": "a calculated one from the Alexandria database"}, "ground_state": {"method": "r²SCAN", "program": "our DFT code", "energy_above_hull_meV_per_atom": 67, "magnetic_order": "ferromagnetic"}, "notes_on_the_results": {"notes": ["The remaining notes are on the crystal's structure and ground state.", "Another structure of this formula, one from Alexandria in space group R-3m, lies 41 meV per atom below the crystal."]}, "run_times": {"this_property": ["Our DFT code, r²SCAN single point with Bader charges (8 atoms, 1,200 k-points, spin-polarised): 72 s on 4 vCPUs (AMD EPYC)."]}}